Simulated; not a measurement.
{"formula": "Ba2ScAlSe5", "space_group": "Cmc2_1", "property": "refractive index and optical absorption", "method": {"name": "r²SCAN+rVV10 by independent particles, moved to HSE06's gap, without excitons, local fields, phonons or spin–orbit coupling", "program": "dft", "known_error": "In our tests on 54 crystals with direct gaps over 1.2 eV, it missed the refractive index measured below the gap by 3% on average, while Abbe numbers were about a quarter too high, and absorption near the edge was often only half the measured."}, "notes": ["The onsets share the error of HSE06's gap. In our tests on 150 semiconductors to which it gave 1 to 4 eV, HSE06 missed the measured gap by 0.3 eV on average, and was up to about 1 eV too narrow in ionic ones.", "The remaining notes are on the crystal's structure and ground state.", "The gap in r²SCAN+rVV10 is typically 20 to 30% too narrow, by our tests."], "caution": "Some of these results are doubtful; see the notes after them.", "structure": {"cell": {"a": 4.107, "b": 18.557, "c": 13.191}, "sites": [["Ba", "4a", 0, 0.1207, 0], ["Ba", "4a", 0, 0.1304, 0.3662], ["Sc", "4a", 0, 0.2075, 0.661], ["Al", "4a", 0, 0.4378, 0.2542], ["Se", "4a", 0, 0.0498, 0.6521], ["Se", "4a", 0, 0.2955, 0.0291], ["Se", "4a", 0, 0.3124, 0.306], ["Se", "4a", 0, 0.3462, 0.6806], ["Se", "4a", 0, 0.5, 0.4079]], "relaxed_in": "r²SCAN+rVV10", "starting_structure": "a calculated one from the Alexandria database"}, "values": {"refractive_index_at_long_wavelengths": 2.4, "electronic_permittivity": 5.78, "refractive_index_at_589_nm": 2.56, "refractive_index_at_589_nm_by_polarisation": {"along a": 2.61, "along b": 2.55, "along c": 2.53}, "birefringence_at_long_wavelengths": 0.055, "birefringence_at_589_nm": 0.077, "abbe_number": null, "onset_of_direct_absorption_at_1_per_μm_eV": 2.93, "onset_above_band_gap_eV": 0.55, "onset_of_direct_absorption_at_10_per_μm_eV": 3.51, "direct_absorption_at_589_nm_per_μm": 0, "efficiency_of_an_ideal_solar_cell_0.5_μm_thick_by_direct_absorption_percent": 5.4}, "ground_state": {"method": "r²SCAN+rVV10", "program": "dft", "energy_above_hull_meV_per_atom": 9, "magnetic_order": "none"}, "notes_on_the_results": {"notes": ["Every transition is moved up by 0.57 eV, which makes the least direct gap 2.57 eV, as in HSE06. The band gap in HSE06 is 2.38 eV, and without phonons nothing is absorbed between the two.", "The transition across r²SCAN+rVV10's least direct gap, at Γ, is forbidden or nearly so: its Kane energy 2|p|²/m is under 0.01 eV. The first transition at that point whose mean Kane energy is 1 eV or more lies 0.52 eV higher.", "Direct absorption that is under 1 per μm, but can still matter in a thick piece, begins at the least direct gap of 2.57 eV.", "The polarisations' onsets lie close together: their spread, from where one reaches 1 per μm to where all do, is 0.03 eV.", "Up to 10 eV, the mean ε₂, smoothed, has peaks of 5.4 at 3.9 eV and 9.3 at 6.7 eV.", "The mean index rises by 0.1467 from 656 to 486 nm, for an Abbe number of 10.6, which doesn't count, since the crystal absorbs at or near those wavelengths.", "Sunlight (AM1.5G) offers 7.7 mA/cm² above the band gap of 2.38 eV, of which a film 500 nm thick on a mirror, with no reflection at its front, absorbs 2.9 by direct transitions. With only the radiative loss of a perfect absorber with that gap, a film's efficiency would be 5.4%.", "Spin–orbit coupling, which is left out, narrows the least direct gap by 0.13 eV, and may move the onsets by as much."]}, "run_times": {"this_property": ["HSE06 single point with band energies (18 atoms, 20 k-points, bands at 2 k-points): 52 s on 16 vCPUs (AMD EPYC).", "r²SCAN+rVV10 single point with independent-particle optics, 2 runs (18 atoms, 40 k-points): 99 s (1 k-point for the optics, 63 empty bands) and 24 min (120 empty bands) on 4 vCPUs (AMD EPYC).", "Together these used 1.9 vCPU-hours."]}}